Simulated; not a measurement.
{"formula": "RbTiO(PO4)", "space_group": "Pna2_1", "property": "point defect", "of": {"defect": "interstitial O"}, "method": {"name": "HSE06 supercell at one k-point, with the atoms held where r²SCAN left them after a search in PBEsol, and corrected for its size", "program": "VASP 6.6.1, with our DFT code for the band gap and the permittivities, and pydefect 0.10.1 for the correction"}, "notes": ["Charges from +4 to −2 were calculated, in a supercell of 128 atoms whose images lie 12.4 Å apart. There, at one mean-value k-point, away from Γ, VASP relaxed 24 defect structures with PBEsol, and then, with r²SCAN, the best at each charge that the defect held. A relaxation stops, often at its first step in the second functional, once it is predicted to gain under 4 meV more in the first or 8 meV in the second, and that gain is counted. One that runs out of steps may have up to 50 meV left. The size correction (after Kumagai and Oba) uses a static permittivity of 13 to 28 by axis.", "VASP then ran HSE06 on six of the defect's structures and on the perfect cell, with the atoms held. Those are the states that were stable in r²SCAN or might become so, and the hybrid hasn't tested any other charge. The valence-band top is the perfect cell's highest level, moved by r²SCAN's step from its k-point to the true top, and the gap of 4.8 eV is HSE06's by our DFT code.", "Each charge's spin was chosen at a k-point that splits degenerate levels, and in PBEsol unless another came close there, so a higher one may be the true one. Only its likeliest places were calculated, so a lower one may have been missed. Only the nearest neighbours are listed, so longer bonds may be left out.", "The remaining notes are on the crystal's structure and ground state.", "In a wide-gap oxide of Ti, V, Nb, Ta, Mo or W, the gap in r²SCAN is typically 0 to 15% below the measured edge of absorption, by our tests."], "caution": "Some of these results are doubtful; see the notes after them.", "values": {"host_band_gap_eV": 4.79, "stable_charges": [3, 2, 1, 0, -2], "transition_levels": [{"charges": "+3/+2", "above_valence_band_eV": 0.23, "below_conduction_band_eV": 4.56}, {"charges": "+2/+1", "above_valence_band_eV": 1.13, "below_conduction_band_eV": 3.66}, {"charges": "+1/0", "above_valence_band_eV": 1.66, "below_conduction_band_eV": 3.13}, {"charges": "0/-2", "above_valence_band_eV": 3.54, "below_conduction_band_eV": 1.25}]}, "structure": {"cell": {"a": 12.981, "b": 6.525, "c": 10.551}, "sites": [["Rb", "4a", 0.1064, 0.1912, 0], ["Rb", "4a", 0.1165, 0.7828, 0.2487], ["Ti", "4a", 0.1287, 0.4986, 0.5675], ["Ti", "4a", 0.2466, 0.7622, 0.817], ["P", "4a", 0.0004, 0.3351, 0.3123], ["P", "4a", 0.1799, 0.0029, 0.5602], ["O", "4a", 0.0138, 0.4804, 0.4244], ["O", "4a", 0.0139, 0.5388, 0.6894], ["O", "4a", 0.095, 0.8035, 0.8337], ["O", "4a", 0.0978, 0.203, 0.292], ["O", "4a", 0.1133, 0.1922, 0.5887], ["O", "4a", 0.1141, 0.8136, 0.5301], ["O", "4a", 0.2208, 0.4589, 0.4306], ["O", "4a", 0.2227, 0.5511, 0.6837], ["O", "4a", 0.249, 0.4596, 0.1742], ["O", "4a", 0.2488, 0.5438, 0.9449]], "relaxed_in": "r²SCAN", "starting_structure": "a measured one from the Crystallography Open Database"}, "ground_state": {"method": "r²SCAN", "program": "our DFT code", "energy_above_hull_meV_per_atom": 0, "magnetic_order": "none"}, "notes_on_the_results": {"notes": ["As the Fermi level rises through the gap, the defect's charge goes from +3 to +2, then +1, then 0, then −2. (+3/+2) lies 0.23 eV above the valence-band top and 4.56 eV below the conduction-band bottom. (+2/+1) lies 1.13 eV above the valence-band top and 3.66 eV below the conduction-band bottom. (+1/0) lies 1.66 eV above the valence-band top and 3.13 eV below the conduction-band bottom. (0/−2) lies 3.54 eV above the valence-band top and 1.25 eV below the conduction-band bottom. It takes more than one electron at once (negative U), and there the charge −1 lies 0.69 eV higher.", "Counting from the valence-band top, the study from r²SCAN's energies, in the same gap, has (+3/+2) at 0.31 eV; (+2/+1) at 1.09 eV; (+1/0) at 1.64 eV; (0/−2) at 3.51 eV.", "At a charge of −2, it has 1 P at 1.52 Å, and 2 O atoms have moved 0.7 to 0.8 Å away from it. At a charge of 0, it has 1 O at 1.45 Å. At a charge of +1, with one unpaired electron and 92% of the atoms' spin on two O, it has 1 O at 1.33 Å. At a charge of +2, with two unpaired electrons and 94% of the atoms' spin on two O, it has 1 O at 1.23 Å. At a charge of +3, with one unpaired electron and 89% of the atoms' spin on three O, it has 2 O at 1.38 Å, and one Rb atom has moved 1.3 Å away from it.", "At a charge of +3, HSE06 leaves a force of 1.8 eV/Å, net of any in the perfect cell, on an atom, so that state might gain up to some tenths of an eV by relaxing.", "That near the valence-band top, and at so high a charge, (+3/+2) may not lie in the gap at all, given the error of the correction for the cell's size.", "In the study in r²SCAN, the last hole at a charge of +3 is bound hardly more deeply, if at all, than one that traps itself in the perfect crystal, which gains 0.91 eV with its self-interaction avoided. So it may belong or pass to the host, and that charge may not be stable. In such a compound of Ti, HSE06's gap may be too wide as well as too narrow, and the levels' depths err with it."], "on_the_method": {"known_error": "This sort of defect wasn't checked systematically, but donors' levels deeper than 0.1 eV were 0.3 eV from measured ones on average, and anion vacancies' 0.5 eV."}}, "run_times": {"this_property": ["Our DFT code, r²SCAN single point (64 atoms, 12 k-points): 22 s on 4 vCPUs (AMD EPYC).", "Our DFT code, HSE06 single point (64 atoms, 8 k-points): 4.4 min on 32 vCPUs (Intel Xeon).", "Our DFT code, r²SCAN single point with band energies (64 atoms, 45 k-points, bands at 4 k-points): 23 s on 16 vCPUs (AMD EPYC).", "Our DFT code, r²SCAN DFPT Γ-point phonons, permittivity and Born charges with their ground state (64 atoms, 12 k-points, further k-points of its own for the field's response): 13 min on 16 vCPUs (Intel Xeon).", "pydefect, finite-size charge corrections, 30 runs: 2 to 4 s each on 4 vCPUs, summing to 76 s.", "Its runs, timed or not, include those on the perfect crystal, and the semilocal search for the defect's structures."]}}